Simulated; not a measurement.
{"material": "amorphous Sn₆₅Ga₂₉In₆ oxide", "nominal_atomic_percent": {"Ga": 10.27, "In": 2.12, "O": 64.6, "Sn": 23.01}, "how_its_cells_were_made": "The learned potential PET-MAD-S 1.6 cooled 6 melts of about 98 atoms (starting temperature 3300 to 3700 K) at 73 to 82 K/ps, with its pressure corrected to DFT's, to 45% of their starting temperature, and then to 300 K in a few ps. VASP, in r²SCAN+rVV10 without spin, then relaxed each glass's atoms and volume at 0 K. Springs kept the hot anions from pairing. So fast a quench leaves more disorder than a real glass has, and the composition may really crystallise or unmix.", "cell": "Number 3 of 6. One cell's values scatter about the glass's.", "atoms_in_the_cell": {"Ga": 10, "In": 2, "O": 64, "Sn": 23}, "structure": {"method": "A learned potential's quench, last relaxed in r²SCAN+rVV10 by our DFT code.", "cubic_cell_side_angstrom": 10.67, "positions_angstrom": {"Ga": [[9.67, 5.01, 10.57], [2.61, 8.43, 3.91], [9.39, 2.48, 9.26], [8.52, 9.65, 4.13], [0.9, 5.79, 3.74], [8.01, 2.07, 3.34], [6.07, 9.64, 10.35], [5.21, 6.99, 8.42], [2.99, 6.44, 6.05], [3.84, 1.46, 0.62]], "In": [[7.21, 4.51, 8.01], [4.71, 9.69, 6.42]], "O": [[2.64, 6.91, 9.82], [7.89, 8.78, 0.01], [6.38, 10.45, 1.35], [1.71, 5.62, 7.36], [5.11, 2.38, 10.33], [7.48, 3.07, 9.42], [9.57, 4.51, 8.8], [5.17, 5.47, 4.15], [6.38, 0.2, 8.92], [8.84, 0.76, 10.08], [1.78, 7.98, 5.67], [8.74, 1.87, 7.51], [3.24, 3.15, 1.72], [3.7, 0.57, 2.24], [10.49, 9.99, 0.7], [9.96, 7.1, 7.42], [5.68, 3.3, 7.17], [1.64, 2.08, 5.4], [9.28, 9.56, 7.97], [1.71, 4.62, 10.36], [0.54, 0.19, 6.53], [7.4, 6.68, 4.97], [4.27, 8.53, 2.92], [7.83, 5.43, 0.23], [7.04, 3.57, 4.28], [5.24, 7.93, 10.19], [3.51, 6.12, 1.71], [0.44, 1.5, 8.93], [10.09, 3.24, 0.33], [4.22, 10.43, 10.27], [9.41, 8.57, 5.37], [1.7, 10.05, 3.59], [6.63, 9.19, 4.14], [0.28, 3.16, 7.0], [6.46, 7.18, 2.04], [2.55, 5.41, 4.52], [8.94, 0.46, 2.99], [5.9, 0.89, 6.56], [6.8, 9.02, 6.88], [6.96, 6.57, 8.02], [8.51, 0.42, 5.46], [5.58, 4.51, 1.68], [4.07, 0.04, 4.74], [9.46, 2.94, 4.28], [6.31, 1.27, 3.75], [1.11, 4.86, 2.17], [4.18, 5.84, 7.35], [2.18, 8.8, 0.77], [2.02, 1.27, 0.22], [3.46, 0.58, 7.62], [3.17, 3.03, 8.36], [4.25, 7.82, 5.36], [9.02, 5.66, 2.7], [7.8, 2.27, 1.55], [10.31, 6.66, 0.42], [1.09, 1.67, 2.6], [5.01, 5.33, 9.65], [4.12, 8.49, 7.99], [10.39, 5.55, 5.06], [8.89, 8.73, 2.5], [1.25, 9.23, 8.62], [1.36, 7.38, 2.9], [4.0, 2.86, 4.31], [8.51, 4.82, 6.47]], "Sn": [[1.3, 3.12, 1.09], [5.71, 2.48, 5.27], [1.65, 6.61, 0.96], [1.82, 1.78, 7.44], [8.43, 7.14, 1.42], [3.0, 5.02, 8.85], [3.85, 4.54, 3.07], [8.11, 7.52, 6.64], [3.05, 8.91, 9.62], [10.03, 1.77, 5.8], [5.24, 6.3, 0.74], [8.5, 4.95, 4.44], [5.71, 7.34, 3.98], [4.99, 1.72, 8.39], [5.31, 10.32, 3.08], [0.27, 8.84, 6.7], [8.48, 10.41, 1.18], [7.71, 0.12, 7.36], [10.43, 10.36, 9.4], [6.74, 3.48, 0.51], [1.49, 10.5, 1.65], [10.48, 5.12, 7.08], [2.65, 1.29, 3.96]]}}, "density": {"method": "The volume that VASP's r²SCAN+rVV10 gave after the learned potential's quench.", "known_error": "It was 4% from the measured density (root mean square) in 45 oxide glasses and dense films.", "g_per_cm3": 6.4}, "thermal_conductivity": {"method": "Calculated by the harmonic theory of Allen and Feldman, in r²SCAN+rVV10 without spin, by our plane-wave PAW DFT code. That relaxed the cell's atoms again at its volume, to 0.003 eV/Å, and found its force constants by perturbation theory, at 500 eV and Γ. They were interpolated to 4×4×4 wavevectors, with the long-ranged forces of the Born charges. A mode's diffusivity sums its couplings to the others by the heat flux, and we gave that sum's delta function a Gaussian's standard deviation of 1.1 meV, which is four spacings of the lower half of the modes. The modes have Bose–Einstein statistics, and the structure is frozen at every temperature. Anharmonicity, the long free paths of sound waves, any electrons' heat and a film's interfaces are left out.", "known_error": "It usually reads low, and it failed its check on films. For about 55 bulk oxide glasses at room temperature, it gave a median 0.8 of the measured value, and 0.65 to 1.1 for eight in ten. About a quarter of those were measured as diffusivities, which we multiplied by our own heat capacities. For 19 oxide and nitride films the median was 0.8 too, but that range was 0.5 to 1.6, and it predicted the changes between one laboratory's films no better than assuming none. In–Zn and In–Ga–Zn oxides read 0.45 to 0.75, and no oxide of Hf or Zr could be checked. Other temperatures are nearly unchecked, and the cold values can be much lower still, as Si₃N₄'s was at 100 K.", "at_300_k_w_per_m_k": 0.841, "along_x_y_and_z_at_300_k_w_per_m_k": [0.829, 0.818, 0.877], "by_temperature_w_per_m_k": {"100 K": 0.445, "150 K": 0.602, "200 K": 0.711, "250 K": 0.788, "300 K": 0.841, "400 K": 0.907, "500 K": 0.944, "600 K": 0.965}}, "dielectric_response": {"method": "Perturbation theory in r²SCAN+rVV10 by our DFT code, on a shifted 2×2×2 mesh, with the ions' part from the harmonic modes at Γ. One soft mode can dominate that part in a cell.", "known_error": "These weren't themselves checked against measurements. In 356 oxide cells both constants were a median 2% above those of a method in VASP, whose static constant erred by about 25% against measured oxides. That one was 1.6 to 1.8 times too high for five of nine films with much La or Zr, and only 0.4 to 0.6 of the four highest measured constants, those of Nb₂O₅, SrTa₂O₆, LaLuO₃ and a bismuth borate.", "electronic_dielectric_constant": 4.19, "static_dielectric_constant": 15.8, "mean_born_charges_e": {"Ga": 3.12, "In": 3.44, "O": -2.07, "Sn": 4.1}}, "run_times": ["r²SCAN+rVV10 relaxation, perturbation theory with a field and Allen–Feldman sums in our DFT code (99 atoms): 576 s on 16 vCPUs (AMD EPYC)."]}